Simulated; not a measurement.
{"formula": "SbBO3", "space_group": "C2/c", "property": "band gap", "method": {"name": "HSE06, without phonons or spin–orbit coupling, but for the values that name the coupling", "program": "dft", "known_error": "In our tests on crystals other than halides to which it gave 4 to 6 eV, HSE06 missed 14 measured band gaps by 0.4 eV on average, nearly always too narrow, and 28 edges of absorption by as much, either way."}, "notes": ["HSE06's band edges were sought on its k-mesh, at points where the ground state's bands lie at or near their edges, and where its own levels pointed to a narrower gap. So a place that symmetry doesn't fix is usually taken from those bands, and is only rough.", "The change that spin–orbit coupling makes to the gap is from HSE06 made self-consistent with it.", "Coordinates of k are in the reciprocal axes of the conventional cell."], "caution": "The crystal's structure or ground state is in some doubt; see the notes after the results.", "values": {"band_gap_eV": 4.76, "gap_type": "indirect, but nearly direct", "valence_top_at": "near k = (0.22, 0.51, 0.38)", "conduction_bottom_at": "near k = (0.31, 0.53, 0.17)", "least_direct_gap_eV": 4.78, "least_direct_gap_at": "near k = (0.27, 0.56, 0.22)", "band_gap_with_spin_orbit_eV": 4.74, "least_direct_gap_with_spin_orbit_eV": 4.76}, "structure": {"cell": {"a": 6.974, "b": 6.915, "c": 11.436, "beta": 98.56}, "sites": [["Sb", "8f", 0.1694, 0.1657, 0.1393], ["B", "8f", 0.1045, 0.2531, 0.6249], ["O", "8f", 0.0917, 0.2433, 0.9213], ["O", "8f", 0.1767, 0.3977, 0.6993], ["O", "8f", 0.2806, 0.3959, 0.4039]], "relaxed_in": "r²SCAN+rVV10", "starting_structure": "a calculated one from the Materials Project"}, "ground_state": {"method": "r²SCAN+rVV10", "program": "dft", "energy_above_hull_meV_per_atom": 89, "band_gap_eV": 3.89, "band_gap_with_spin_orbit_eV": 3.87, "magnetic_order": "none"}, "notes_on_the_results": {"notes": ["At their nearest, the two edges' k-points lie 0.13 Å⁻¹ apart.", "The remaining notes are on the crystal's structure and ground state.", "The crystal's relaxation moved far from the starting structure.", "The crystal's strongest bonds, judged by their lengths, formed layers before its relaxation, and now form a three-dimensional network.", "Another structure of this formula, one built by analogy with a form of BiBO₃, in space group P2_1/c, lies 55 meV per atom below the crystal."]}, "run_times": {"this_property": ["HSE06 single point with band energies, 2 runs (20 atoms): 13 s (16 k-points, bands at 3 k-points) and 26 s (30 k-points, bands at 8 k-points) on 16 vCPUs.", "HSE06+SOC single point with band energies (20 atoms, 16 k-points, bands at 3 k-points): 98 s on 16 vCPUs (AMD EPYC).", "Together these used 37 vCPU-minutes."]}}